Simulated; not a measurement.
{"formula": "Rb2BaOsO6", "space_group": "R-3", "property": "Mössbauer parameters", "of": {"nucleus": "189Os"}, "method": {"name": "r²SCAN", "program": "dft", "known_error": "These runs use's own PAW data, which differ from the ground state's."}, "notes": ["The parameters are for atoms at rest. Velocities are for the γ ray of 36.2 keV. The coupling is eQVzz, for the ground level's tabulated quadrupole moment Q of +860 mb (Stone, IAEA, INDC(NDS)-0833, 2021).", "The isomer shift is against a source of ¹⁸⁹Ir, from the density at the nucleus by a straight line that is fitted to the measured shifts of 5 sites. So few sites, none of them in an alloy, make the known error itself unsure, and three of them are complex ions, which we calculated in salts of our own choice. We haven't compared this nucleus's calculated couplings with measured ones.", "Spin–orbit coupling is left out, which can move the gradients at and beside Os. In our tests it moved some heavy elements' by next to nothing, and Bi's in Bi₂Se₃ by over half.", "The remaining notes are on the crystal's structure and ground state.", "The gap in r²SCAN is typically 20 to 30% too narrow, by our tests."], "values": {"sites": {"Os": {"isomer_shift_mm_per_s": -2.84, "quadrupole_coupling_mm_per_s": 0.03, "Vzz_1e21_V_per_m2": 0.039, "asymmetry": 0, "Vzz_axis": "along c"}}}, "structure": {"cell": {"a": 6.298, "c": 15.392}, "sites": [["Rb", "6c", 0, 0, 0.2502], ["Ba", "3a", 0, 0, 0], ["Os", "3b", 0, 0, 0.5], ["O", "18f", 0.0571, 0.5142, 0.236]], "relaxed_in": "r²SCAN", "starting_structure": "a calculated one from the Alexandria database"}, "ground_state": {"method": "r²SCAN", "program": "dft", "energy_above_hull_meV_per_atom": 4, "magnetic_order": "none"}, "notes_on_the_results": {"notes": ["By Löwdin's projections in the DFT code, Os's d orbitals hold 5.36 electrons, and dxy + dx²−y² − (dxz + dyz)/2 − dz² is 0.00, with z along the axis of Vzz. These counts move charge from anions to cations, so they compare only between sites with like neighbours, and to about 0.03 electron. A positive imbalance makes Vzz more positive, but uneven p orbitals, which aren't counted, often outweigh it."]}, "run_times": {"this_property": ["r²SCAN single point with electric field gradients (10 atoms, 6×6×6 k-mesh): 26 s on 4 vCPUs (Intel Xeon).", "r²SCAN single point (10 atoms, 6×6×6 k-mesh): 16 s on 4 vCPUs (Intel Xeon).", "Together these used 2.8 vCPU-minutes."]}}